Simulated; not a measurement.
{"formula": "Sr2PbSnSe4", "space_group": "P2/m", "property": "relaxed structure and formation energy", "method": {"name": "r²SCAN+rVV10", "program": "dft"}, "notes": ["A learned potential took the relaxation's first steps, and DFT finished it. No distortion of lower symmetry was looked for, except any that an order of spins or orbitals brings, so the crystal may be unstable against one.", "The values with spin–orbit coupling rest on a further run, with no atom moved. All the others leave it out. In our tests on four compounds of Pb, formation energies lay 0.12 eV per atom below measured enthalpies on average without the coupling, and 0.03 below with it.", "The hull is built from a list of measured and predicted phases of these elements, in the same method. Most of those were relaxed by a learned potential and then loosely by DFT, which in a few left the potential's cell as it was.", "Without spin–orbit coupling, which lowers free atoms of Tl, Pb, Bi and Po, the cohesive energy is too high.", "A label such as Sr1 counts that element's sites, in the structure's order.", "The formation energy is relative to fcc Sr (ferromagnetic in r²SCAN+rVV10, unlike the real metal; the moments lower that metal by about 8 meV per Sr atom), fcc Pb, grey Sn and trigonal Se.", "Our list of phases has no other structure of this formula, so none was compared.", "Without spin–orbit coupling, the gap in r²SCAN+rVV10 of a compound of Pb, Bi or Po can be far wider than the real one, as it is in PbTe and Bi₂Te₃.", "With spin–orbit coupling a gap in r²SCAN+rVV10 is usually too narrow, so it needn't be nearer the real one than the gap without."], "values": {"formation_energy_eV_per_atom": -1.433, "energy_above_hull_meV_per_atom": 50, "cohesive_energy_eV_per_atom": 4.09, "band_gap_eV": 1.5, "gap_is_direct": true, "least_direct_gap_eV": 1.5, "density_g_per_cm3": 5.75, "volume_Å3_per_atom": 29.47, "magnetic_order": "none", "formation_energy_with_spin_orbit_eV_per_atom": -1.399, "band_gap_with_spin_orbit_eV": 1.26, "least_direct_gap_with_spin_orbit_eV": 1.26, "dimensions_of_bonding": 3, "is_polar": false, "nearest_neighbours_Å": {"Sn–Se": 3.06, "Pb–Se": 3.09, "Sr–Se": 3.09}, "neighbours": {"Sr1": "6 Se at 3.11 Å [SrSe₆ octahedron]", "Sr2": "6 Se at 3.09 Å [SrSe₆ octahedron]", "Pb": "6 Se at 3.09 Å [PbSe₆ octahedron]", "Sn": "6 Se (2 at 3.06 and 4 at 3.07 Å) [SnSe₆ octahedron]", "Se1": "1 Sn at 3.06 Å, 3 Sr (2 at 3.09 and 1 at 3.11 Å) and 2 Pb at 3.09 Å", "Se2": "2 Sn at 3.07 Å, 3 Sr (1 at 3.09 and 2 at 3.11 Å) and 1 Pb at 3.09 Å"}, "lowest_mixture_of_other_formulas": [{"formula": "SrPbSe2", "space_group": "P4/mmm", "share_of_atoms": 0.5, "formation_energy_eV_per_atom": -1.533, "structure_is_from": "Alexandria"}, {"formula": "SnSe", "space_group": "Pnma", "share_of_atoms": 0.25, "formation_energy_eV_per_atom": -0.478, "structure_is_from": "the Materials Project"}, {"formula": "SrSe", "space_group": "Fm-3m", "share_of_atoms": 0.25, "formation_energy_eV_per_atom": -2.388, "structure_is_from": "the Materials Project"}], "energy_above_that_mixture_meV_per_atom": 50}, "structure": {"cell": {"a": 7.553, "b": 4.362, "c": 7.586, "beta": 109.39}, "sites": [["Sr", "1a", 0, 0, 0], ["Sr", "1e", 0.5, 0.5, 0], ["Pb", "1f", 0, 0.5, 0.5], ["Sn", "1g", 0.5, 0, 0.5], ["Se", "2m", 0.2522, 0, 0.7483], ["Se", "2n", 0.2539, 0.5, 0.2535]], "relaxed_in": "r²SCAN+rVV10", "before_relaxation": {"source": "a calculated one from the Alexandria database", "space_group": "P2/m", "cell": {"a": 7.633, "b": 4.405, "c": 7.659, "beta": 109.39}, "sites": [["Sr", "1a", 0, 0, 0], ["Sr", "1e", 0.5, 0.5, 0], ["Pb", "1f", 0, 0.5, 0.5], ["Sn", "1g", 0.5, 0, 0.5], ["Se", "2m", 0.2525, 0, 0.7487], ["Se", "2n", 0.2534, 0.5, 0.2525]]}}, "notes_on_the_results": {"notes": ["Through its 6 Se, Sr1 shares edges with 6 Sr, 4 Pb and 2 Sn, and corners with 6 Sn. Through its 6 Se, Sr2 shares edges with 6 Sr, 2 Pb and 4 Sn, and corners with 6 Pb. Through its 6 Se, Pb shares edges with 6 Sr, 2 Pb and 4 Sn, and corners with 6 Sr. Through its 6 Se, Sn shares edges with 6 Sr, 4 Pb and 2 Sn, and corners with 6 Sr.", "No moments survive from a start with parallel spins.", "The band gap is direct, at the zone-boundary point k = (0, 0, 0.5). Here k is in the reciprocal axes of the conventional cell."], "on_the_method": {"known_error": "On compounds with a large volume per atom in our tests, it missed measured formation enthalpies by 0.06 eV per atom and volumes by 1.7% on average. Its competing phases and elements may have used any of our builds. Put on one zero, their energies agreed within 0.13 meV per atom in nine of ten, but about one magnetic run in fifty ended in another state."}}, "run_times": {"relaxation_and_ground_state": ["The learned potential PET-MAD, first guess at the structure, which DFT may not use (8 atoms): 9 s on 4 vCPUs (AMD EPYC).", "r²SCAN+rVV10 single point, 2 runs (8 atoms): 12 s (32 k-points) and 17 s (48 k-points, spin-polarised) on 4 vCPUs (Intel Xeon).", "r²SCAN+rVV10 relaxation, 2 runs (8 atoms): 8 s (48 k-points, 5 steps) and 12 s (168 k-points, 3 steps) on 16 vCPUs (Intel Xeon).", "r²SCAN+rVV10 single point with band energies (8 atoms, 48 k-points, bands at 110 k-points): 12 s on 16 vCPUs (Intel Xeon).", "r²SCAN+rVV10 single point with band energies (8 atoms, 48 k-points, bands at 17 k-points): 17 s on 4 vCPUs (Intel Xeon).", "r²SCAN+rVV10+SOC single point with band energies, 2 runs (8 atoms, 32 k-points): 8 s (with a search for the band edges over many further k-points) and 10 s (bands at 11 k-points) on 16 vCPUs (Intel Xeon).", "Together these used 17 vCPU-minutes."]}}